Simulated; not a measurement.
{"formula": "Ce2PbH2", "space_group": "I4/mmm", "property": "orbital make-up of the electronic states", "method": {"name": "r²SCAN, with Löwdin's projections of the states", "program": "our DFT code", "known_error": "In our tests on 61 crystals, our DFT code and VASP agreed within 0.05 eV on a centre and 1 point on a share nine times in ten, but another choice of orbitals often changes a share by 10 to 60% of itself, and typically moves a centre by 0.1 eV, or by 0.3 for an early metal's d and 0.7 for a metal's p."}, "notes": ["Our DFT code projects the states on free atoms' orbitals, made orthogonal by Löwdin's method, and our own script averages over energy, so counts and shares are approximate.", "A shell's centre is the mean energy of the middle 80% of its filled states, over all its element's atoms, and its marks are the means around their 10% and 90% points. Its count includes its share of the bonds, so a formally empty shell has one too.", "Energies are from the Fermi level, and states are counted down to −12 eV, or −17 for Ce 5d, Pb 6s and Pb 6p. A shell may have gaps between its marks, so its centre is a mean and needn't be a level. Weight in a distant band can pull a mark far out, and the centre too.", "Densities of states are of both spins, and are converged to about 5%, except beside narrow peaks and in dips. Those at the Fermi level are averaged over about 0.1 eV, so beside a steep edge they take in its tail.", "The rest of the states lies in shells that aren't named, such as most elements' outer s, or in no orbital, as between the atoms. Most metals' empty p shells aren't projected on, so their neighbours' counts and shares take in part of that weight.", "The d shell of Ce is wide enough to take in part of the neighbours' states, so its weight in the filled states and at the Fermi level can be too high.", "These states are calculated without spin–orbit coupling, which would split Ce 4f and Pb 6p.", "The remaining notes are on the crystal's structure and ground state.", "r²SCAN leaves the 4f electron of trivalent Ce at the Fermi level, which can make an insulator a metal. A partly filled 4f shell has several states in r²SCAN, and a calculation can end in one that is up to 0.1 eV per atom above the lowest.", "r²SCAN can give a metal moments that are too large, or that the real one lacks, and can choose the wrong order."], "values": {"filled_shells": {"Ce 5d": {"electrons_per_atom": 2.1, "centre_eV": -2.6, "lower_mark_eV": -6.2, "upper_mark_eV": -0.5}, "Ce 4f": {"electrons_per_atom": 1.2, "centre_eV": -0.52, "lower_mark_eV": -1.6, "upper_mark_eV": -0.3}, "Pb 6s": {"electrons_per_atom": 1.5, "centre_eV": -8.39, "lower_mark_eV": -8.8, "upper_mark_eV": -7.7}, "Pb 6p": {"electrons_per_atom": 2.8, "centre_eV": -1.53, "lower_mark_eV": -2.7, "upper_mark_eV": -0.6}, "H 1s": {"electrons_per_atom": 1.1, "centre_eV": -4.77, "lower_mark_eV": -5.2, "upper_mark_eV": -3.5}}, "states_at_the_fermi_level_per_eV_per_atom": 0.23, "mean_states_per_eV_per_atom_in_ranges_from_the_fermi_level": {"−1.5 to 0 eV": 0.68, "−0.3 to 0 eV": 0.33, "0 to 0.3 eV": 0.32, "0 to 1.5 eV": 2.43}, "shares_at_the_fermi_level_percent": {"Ce 4f": 48, "Ce 5d": 32, "Pb 6p": 16, "H 1s": 1, "Pb 6s": 1, "the rest": 2}, "states_at_the_fermi_level_per_eV_per_atom_of_its_element": {"Ce 5d": 0.19, "Ce 4f": 0.28, "Pb 6s": 0.007, "Pb 6p": 0.19, "H 1s": 0.005}}, "structure": {"cell": {"a": 4.221, "c": 11.173}, "sites": [["Ce", "4e", 0, 0, 0.347], ["Pb", "2a", 0, 0, 0], ["H", "4d", 0, 0.5, 0.25]], "relaxed_in": "r²SCAN", "starting_structure": "a calculated one from the Open Quantum Materials Database"}, "ground_state": {"method": "r²SCAN", "program": "our DFT code", "energy_above_hull_meV_per_atom": 0, "magnetic_order": "antiferromagnetic"}, "notes_on_the_results": {"notes": ["Within 1.5 eV of the Fermi level the density of states, per eV and atom and averaged over about 0.1 eV, is highest (5.66) at +1.45 eV. Within 1.5 eV of the Fermi level it is lowest (0.22) at +0.05 eV."]}, "run_times": {"this_property": ["Our DFT code, r²SCAN single point with density of states (10 atoms, 324 k-points, 1,536-point k-mesh for the density of states, spin-polarised): 32 s on 16 vCPUs (Intel Xeon)."]}}